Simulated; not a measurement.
{"formula": "Rh2CuSn4", "space_group": "R-3m", "property": "Mössbauer parameters", "of": {"nucleus": "119Sn"}, "method": {"name": "r²SCAN", "program": "dft", "known_error": "In our tests its isomer shifts missed 27 measured ones by 0.12 mm/s on average, and its splittings were typically a quarter off, and too large for tin(II)."}, "notes": ["The parameters are for atoms at rest. Velocities are for the γ ray of 23.87 keV. The splitting has the sign of eQVzz, for the excited level's tabulated quadrupole moment Q of −132 mb (Stone, IAEA, INDC(NDS)-0833, 2021). A site's number counts its element's sites in the structure's order.", "The isomer shift is against CaSnO₃ or SnO₂, from the density at the nucleus by a straight line that is fitted to the measured shifts of 27 sites. How well it ranks similar crystals hasn't been tested.", "Spin–orbit coupling is left out, which can move the gradients at and beside Sn. In our tests it moved some heavy elements' by next to nothing, and Bi's in Bi₂Se₃ by over half."], "structure": {"cell": {"a": 4.205, "c": 27.419}, "sites": [["Rh", "6c", 0, 0, 0.095], ["Cu", "3a", 0, 0, 0], ["Sn", "6c", 0, 0, 0.1993], ["Sn", "6c", 0, 0, 0.382]], "relaxed_in": "r²SCAN", "starting_structure": "a calculated one from the Open Quantum Materials Database"}, "values": {"sites": {"Sn1": {"isomer_shift_mm_per_s": 1.8, "quadrupole_splitting_mm_per_s": -0.16, "Vzz_1e21_V_per_m2": 1.95, "asymmetry": 0, "Vzz_axis": "along c (towards a neighbouring Rh)"}, "Sn2": {"isomer_shift_mm_per_s": 1.97, "quadrupole_splitting_mm_per_s": -1.07, "Vzz_1e21_V_per_m2": 12.8, "asymmetry": 0, "Vzz_axis": "along c"}}, "mean_isomer_shift_mm_per_s": 1.89}, "ground_state": {"method": "r²SCAN", "program": "dft", "energy_above_hull_meV_per_atom": 61, "magnetic_order": "none"}, "notes_on_the_results": {"notes": ["By Löwdin's projections, Sn1's valence shell holds 1.36 s and 2.51 p electrons, of which the p orbital along the axis of Vzz holds 0.85 electrons, and the two across it 0.83 each on average; Sn2's valence shell holds 1.52 s and 2.64 p electrons, of which the p orbital along the axis of Vzz holds 0.79 electrons, and the two across it 0.93 each on average. These counts move charge from anions to cations, so they compare only between sites with like neighbours, and to about 0.03 electron. In our tests an imbalance of under 0.2 electron followed the gradient poorly. In a few test crystals an s electron was worth about +3.6 mm/s of shift, and a p electron −0.4."]}, "run_times": {"this_property": ["r²SCAN single point with electric field gradients (7 atoms, 3,267 k-points): 11 s on 16 vCPUs (AMD EPYC).", "r²SCAN single point with electric field gradients (7 atoms, 1,350 k-points): 23 s on 4 vCPUs (AMD EPYC).", "r²SCAN single point (7 atoms, 722 k-points): 23 s on 4 vCPUs (AMD EPYC).", "Together these used 6.0 vCPU-minutes."]}}